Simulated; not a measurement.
{"formula": "YTi2Fe9", "space_group": "R-3m", "property": "relaxed structure and formation energy", "method": {"name": "r²SCAN", "program": "dft", "known_error": "On magnetic metals in our tests, it missed measured formation enthalpies by 0.08 eV per atom and volumes by 2% on average. Its competing phases and elements may have used any of our builds. Put on one zero, their energies agreed within 0.13 meV per atom in nine of ten, but about one magnetic run in fifty ended in another state."}, "notes": ["A learned potential took the relaxation's first steps, and DFT finished it. No distortion of lower symmetry was looked for, except any that an order of spins or orbitals brings, so the crystal may be unstable against one.", "The hull is built from a list of measured and predicted phases of these elements, in the same method. Most of those were relaxed by a learned potential and then loosely by DFT, which in a few left the potential's cell as it was.", "In our tests the cohesive energies of 22 transition metals missed by 0.4 eV per atom on average, and a compound carries its elements' errors in proportion.", "The states at the Fermi level are averaged over about 0.1 eV.", "A label such as Fe1 counts that element's sites, in the structure's order.", "The formation energy is relative to hcp Y (ferromagnetic in r²SCAN, unlike the real metal; the moments lower that metal by about 40 meV per Y atom), ω-Ti (lower in r²SCAN than its usual form) and ferromagnetic bcc Fe.", "Our list of phases has no other structure of this formula, so none was compared.", "r²SCAN puts the magnetic metals Cr, Fe and Co too low in energy beside many of their compounds, so one that has been made can seem unstable, most of all where that element is among its competing phases. In our tests, the formation energies of CoSb, Co₂P, Zr₂Co, HfCo₂, FeGe, FeSi and Cr₃Si lay about 0.1 to 0.2 eV per atom above measured ones, but those of Pt's alloys with Cr or Fe (CrPt₃, FePt, FePt₃ and Fe₃Pt) lay about as far below.", "r²SCAN can give a metal moments that are too large, or that the real one lacks, and can choose the wrong order."], "structure": {"cell": {"a": 4.941, "c": 23.7}, "sites": [["Y", "3a", 0, 0, 0], ["Ti", "6c", 0, 0, 0.1448], ["Fe", "3b", 0, 0, 0.5], ["Fe", "6c", 0, 0, 0.3331], ["Fe", "18h", 0.1653, 0.8347, 0.2475]], "relaxed_in": "r²SCAN", "before_relaxation": {"source": "a calculated one from the Alexandria database", "space_group": "R-3m", "cell": {"a": 4.89, "c": 23.482}, "sites": [["Y", "3a", 0, 0, 0], ["Ti", "6c", 0, 0, 0.1451], ["Fe", "3b", 0, 0, 0.5], ["Fe", "6c", 0, 0, 0.3332], ["Fe", "18h", 0.1647, 0.8353, 0.2466]]}}, "values": {"formation_energy_eV_per_atom": -0.112, "energy_above_hull_meV_per_atom": 4, "cohesive_energy_eV_per_atom": 4.73, "band_gap_eV": 0.0, "states_at_fermi_level_per_eV_per_atom": 0.41, "unenhanced_sommerfeld_coefficient_mJ_per_K2_per_mol_of_atoms": 0.97, "density_g_per_cm3": 6.83, "volume_Å3_per_atom": 13.92, "magnetic_order": "ferrimagnetic", "kind_of_order_is_decided_in_this_method": true, "net_moment_μB_per_formula_unit": 17.6, "dimensions_of_bonding": 3, "is_polar": false, "nearest_neighbours_Å": {"Fe–Fe": 2.4, "Ti–Fe": 2.81, "Y–Fe": 2.85}, "neighbours": {"Y": "18 Fe (6 at 2.85 and 12 at 3.20 Å) and 2 Ti at 3.43 Å", "Ti": "12 Fe (3 at 2.81, 6 at 2.84 and 3 at 2.90 Å), 3 Ti at 3.03 Å and 1 Y at 3.43 Å", "Fe1": "6 Fe at 2.40 Å and 6 Ti at 2.90 Å [icosahedron]", "Fe2": "9 Fe (3 at 2.47, 3 at 2.50 and 3 at 2.85 Å) and 3 Y at 2.85 Å", "Fe3": "7 Fe at 2.40 to 2.50 Å, 3 Ti (1 at 2.81 and 2 at 2.84 Å) and 2 Y at 3.20 Å [icosahedron]"}, "lowest_mixture_of_other_formulas": [{"formula": "TiFe2", "space_group": "Fd-3m", "share_of_atoms": 0.5, "formation_energy_eV_per_atom": -0.218, "structure_is_by_analogy": true}, {"formula": "Y6Fe23", "space_group": "Fm-3m", "share_of_atoms": 0.403, "formation_energy_eV_per_atom": -0.017, "structure_is_from": "the Materials Project"}, {"formula": "Fe", "share_of_atoms": 0.097}], "energy_above_that_mixture_meV_per_atom": 4}, "notes_on_the_results": {"notes": ["The TiFe₂ in the mixture lies 7 meV per atom below a measured form, which is in space group P6_3/mmc (COD 1539904).", "The relaxed crystal is itself among the listed phases, one from Alexandria."]}, "run_times": {"relaxation_and_ground_state": ["The learned potential PET-OMat, first guess at the structure, which DFT may not use (12 atoms): 16 s on 4 vCPUs (Intel Xeon).", "r²SCAN single point, 2 runs (12 atoms, spin-polarised): 30 s (64 k-points) and 50 s (196 k-points, light settings) on 4 vCPUs (AMD EPYC).", "r²SCAN relaxation, 2 runs (12 atoms, 256 k-points, spin-polarised, 6 steps): 18 to 19 s each on 16 vCPUs (AMD EPYC).", "r²SCAN single point, 30 runs (12 atoms, 196 k-points, light settings): from 10 s to 45 s (spin-polarised) on 4 vCPUs (AMD EPYC), summing to 13 min.", "r²SCAN single point, 48 runs (spin-polarised): from 9 s (24 atoms, 98 k-points, light settings) to 1.7 min (12 atoms, 196 k-points, light settings) on 16 vCPUs, summing to 26 min.", "r²SCAN single point with band energies (12 atoms, 500 k-points, bands at 150 k-points, spin-polarised): 36 s on 16 vCPUs (Intel Xeon).", "Together these used 8.2 vCPU-hours."]}}